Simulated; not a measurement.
{"formula": "ScHf4Ti", "space_group": "C2", "property": "optical response and colour of a metal", "method": {"name": "r²SCAN", "program": "dft", "known_error": "In our tests on 21 metals, its reflectance near 633 nm missed the measured one by 4 percentage points in the median, but by 19 to 28 in copper, TiN and AuAl₂, and in an earlier test by 38 in VN."}, "notes": ["The spectrum is that of independent particles, without local fields or spin–orbit coupling. The free electrons' damping isn't calculated, but taken as 0.1 eV. The transitions between bands are smeared by 0.1 eV, and their lifetimes, which would smooth peaks and dips, are left out.", "A reflectance is a flat surface's at normal incidence, and the colour is that of its mirror reflection in daylight. They and ε are means over polarisations. The film is free-standing and has that mean ε, and the sunlight is AM1.5G. The sphere is far smaller than the wavelength, and a value for a range is a mean over photon energy. The dip is the lowest clear local minimum from 390 to 750 nm, and its place is only rough.", "The lowest plasmon is taken as the first energy at which ε₁ rises through zero with an ε₂ under 2, or under 5 if that zero is sharp. The strongest peak of energy loss can lie far higher."], "values": {"unscreened_plasma_energy_of_free_electrons_eV": 2.9, "least_unscreened_plasma_energy_over_polarisations_eV": 2.5, "polarisation_of_plasmon_and_onset": "in the direction in which the crystal conducts best", "lowest_plasmon_eV": 7.69, "interband_onset_eV": null, "reflectance_percent": {"450 nm": 55, "550 nm": 58, "633 nm": 53, "650 nm": 53}, "permittivity_at_633_nm": {"ε1": 5.6, "ε2": 24}, "dip_in_reflectance": {"wavelength_nm": 720, "reflectance_percent": 53}, "interband_ε2": {"0.5 eV": 41, "0.75 eV": 47, "1 eV": 42, "1.25 eV": 31, "1.5 eV": 24, "2 eV": 25, "3 eV": 17, "5 eV": 7.1}, "colour_CIELAB": {"L*": 80, "a*": -2, "b*": 1, "C*": 2}, "sunlight_absorbed_by_an_opaque_piece_percent": 43, "daylight_through_a_10_nm_film_percent": 18, "width_of_hyperbolic_range_eV": 0.0, "absorption_of_a_small_sphere_in_water_um2_per_um3": {"400 to 700 nm": 12, "700 to 1350 nm": 4.9}, "mean_interband_ε2_from_800_to_2500_nm": 37}, "structure": {"cell": {"a": 9.546, "b": 5.495, "c": 5.901, "beta": 122.68}, "sites": [["Sc", "2a", 0, 0, 0], ["Hf", "4c", 0.1609, 0.6547, 0.4971], ["Hf", "4c", 0.1729, 0.4909, 0.009], ["Ti", "2b", 0, 0.1716, 0.5]], "relaxed_in": "r²SCAN", "starting_structure": "a calculated one from the Alexandria database"}, "ground_state": {"method": "r²SCAN", "program": "dft", "energy_above_hull_meV_per_atom": 33, "magnetic_order": "none"}, "notes_on_the_results": {"notes": ["The free electrons' plasma energy is 2.90 eV (3.1 along a, 3.1 along b and 2.5 perpendicular to the ab plane). The plasmon is given for light polarised in the direction in which the crystal conducts best. That polarisation's ε₁ first rises through zero at 0.62 eV, but with an ε₂ of 35 that is too damped to count as a plasmon. The lowest zero that is sharp, or has little loss, is the plasmon at 7.69 eV.", "For light polarised in the direction in which the crystal conducts best, the ε₂ of the transitions between bands is already over 1 at 0.3 eV, the lowest energy that is looked at, so no onset is given. A clear window, in which it stays under 1 just above the plasmon, is looked for only where the plasmon lies under 5 eV.", "At 633 nm, by axis, ε is 0.81 + 31i nearly perpendicular to the ab plane, 7.4 + 20i at 5° from a and 8.5 + 22i along b. Depending on the polarisation, the reflectance runs from 49 to 60%, a contrast of 11 points.", "The absorption of a small sphere of it in water has no strong, clear peak between 0.5 and 5 eV, but rises to 74 μm² per μm³ by 5 eV. The sphere's plasmon needs ε₁ near −3.5 and a small ε₂.", "From 0.89 eV to 1.59 eV, ε₁ is negative for one polarisation and positive for another, and that is the widest of several such stretches. But to count as hyperbolic it has to be larger in size than ε₂ in both, and no such range is 0.05 eV wide. Within that stretch it comes nearest at 1.00 eV, where ε is −12 + 58i perpendicular to the ab plane and 7.4 + 35i along a."]}, "run_times": {"this_property": ["r²SCAN single point with independent-particle optics (6 atoms, 8×8×8 k-mesh, 132 bands, k·p interpolation between the k-points): 2.8 min on 4 vCPUs (AMD EPYC)."]}}